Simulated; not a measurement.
{"formula": "Ca3Pd3Ga8", "space_group": "C2/m", "property": "electric field gradients and quadrupole couplings", "method": {"name": "r²SCAN", "program": "our DFT code", "known_error": "In our tests on 74 crystals, 83 quadrupole couplings of various elements lay typically 10% from the measured ones, and within 25% four times in five, though small ones can be far off."}, "notes": ["The gradients are for atoms at rest. Vzz is the tensor's principal value of largest size. A coupling is the size of eQVzz/h, for the isotope's tabulated quadrupole moment Q (Stone, IAEA, INDC(NDS)-0833, 2021). A site's number counts its element's sites in the structure's order."], "caution": "Some of these results are doubtful; see the notes after them.", "structure": {"cell": {"a": 15.565, "b": 4.353, "c": 9.153, "beta": 123.72}, "sites": [["Ca", "2a", 0, 0, 0], ["Ca", "4i", 0.2932, 0, 0.3021], ["Pd", "2c", 0, 0, 0.5], ["Pd", "4i", 0.3366, 0, 0.9969], ["Ga", "4i", 0.1387, 0, 0.8448], ["Ga", "4i", 0.1405, 0, 0.4243], ["Ga", "4i", 0.3433, 0, 0.7216], ["Ga", "4i", 0.4975, 0, 0.3198]], "relaxed_in": "r²SCAN", "starting_structure": "a calculated one from the Alexandria database"}, "values": {"sites": {"Ca1": {"Vzz_1e21_V_per_m2": -1.35, "asymmetry": 0.83, "isotope": "43Ca", "quadrupole_coupling_size_MHz": 1.33, "highest_NQR_line_MHz": 0.265}, "Ca2": {"Vzz_1e21_V_per_m2": -0.7, "asymmetry": 0.27, "isotope": "43Ca", "quadrupole_coupling_size_MHz": 0.695, "highest_NQR_line_MHz": 0.148}, "Pd1": {"Vzz_1e21_V_per_m2": 1.73, "asymmetry": 0.9, "isotope": "105Pd", "quadrupole_coupling_size_MHz": 27.6, "highest_NQR_line_MHz": 7.42}, "Pd2": {"Vzz_1e21_V_per_m2": -6.33, "asymmetry": 0.12, "isotope": "105Pd", "quadrupole_coupling_size_MHz": 101, "highest_NQR_line_MHz": 30.2}, "Ga1": {"Vzz_1e21_V_per_m2": 7.12, "asymmetry": 0.13, "Vzz_axis": "at 76° to its shortest bond (to Pd)", "isotope": "69Ga", "quadrupole_coupling_size_MHz": 29.4, "highest_NQR_line_MHz": 14.8}, "Ga2": {"Vzz_1e21_V_per_m2": -5.77, "asymmetry": 0.19, "Vzz_axis": "at 36° to its shortest bond (to Pd)", "isotope": "69Ga", "quadrupole_coupling_size_MHz": 23.9, "highest_NQR_line_MHz": 12.0}, "Ga3": {"Vzz_1e21_V_per_m2": 4.17, "asymmetry": 0.42, "Vzz_axis": "towards a neighbouring Ga", "isotope": "69Ga", "quadrupole_coupling_size_MHz": 17.3, "highest_NQR_line_MHz": 8.88}, "Ga4": {"Vzz_1e21_V_per_m2": -3.61, "asymmetry": 0.68, "Vzz_axis": "towards a neighbouring Pd", "isotope": "69Ga", "quadrupole_coupling_size_MHz": 14.9, "highest_NQR_line_MHz": 8.02}}}, "ground_state": {"method": "r²SCAN", "program": "our DFT code", "energy_above_hull_meV_per_atom": 38, "magnetic_order": "none"}, "notes_on_the_results": {"notes": ["By Löwdin's projections, Ga1's p orbital along the axis of Vzz holds 0.64 electrons, and the two across it 0.78 each on average; Ga2's p orbital along the axis of Vzz holds 0.84 electrons, and the two across it 0.66 each on average; Ga3's p orbital along the axis of Vzz holds 0.71 electrons, and the two across it 0.80 each on average. These counts move charge from anions to cations, so they compare only between sites with like neighbours, and to about 0.03 electron. In our tests an imbalance of under 0.2 electron followed the gradient poorly.", "The gradient at Pd1 and Pd2 is what is left of large parts that cancel. In our repeats of gradients over 0.3 × 10²¹ V/m² that passed our other checks, our DFT code's and VASP's sizes differed by over a quarter at 3 of 36 sites of Pd and 12 of 55 of Pt.", "At Ca1, Ca2, Pd1 and Pd2, a coarser mesh of k-points may change the gradient by up to a quarter, or by 0.04 × 10²¹ V/m² where it is small.", "Where the asymmetry is near 1, Vzz's sign and axis say little.", "The remaining notes are on the crystal's structure and ground state.", "Another structure of this formula, one from Alexandria in space group Immm, lies 23 meV per atom below the crystal."]}, "run_times": {"this_property": ["Our DFT code, r²SCAN single point with electric field gradients, 2 runs (14 atoms): 42 s (400 k-points) and 49 s (756 k-points) on 16 vCPUs.", "Our DFT code, r²SCAN single point (14 atoms, 400 k-points): 51 s on 16 vCPUs (Intel Xeon).", "Together these used 38 vCPU-minutes."]}}